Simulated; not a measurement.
{"formula": "FrMnF3", "space_group": "R-3m", "property": "relaxed structure and formation energy", "method": {"name": "r²SCAN+U (U = 1.7 eV on Mn)", "program": "dft", "known_error": "On oxides and halides with a U in our tests, it missed measured formation enthalpies by 0.03 eV per atom and volumes by 1% on average."}, "notes": ["DFT took every step of the relaxation. No distortion of lower symmetry was looked for, except any that an order of spins or orbitals brings, so the crystal may be unstable against one.", "The values with spin–orbit coupling rest on a further run, with no atom moved and the spins started along c. All the others leave it out.", "The hull is built from a list of measured and predicted phases of these elements, in the same method. Most of those were relaxed by a learned potential and then loosely by DFT, which in a few left the potential's cell as it was.", "The energies of the metals with a U, and of O₂, F₂ and Cl₂, each have a shift that is fitted to measured formation enthalpies.", "In our tests on fluorides of Cr and Co, the method favoured the metal's higher valence by about 0.2 eV per metal atom, which bears on the energy above the hull.", "A label such as Fr1 counts that element's sites, in the structure's order.", "The formation energy is relative to bcc Fr (a calculated form, as the solid has never been made), Mn's fitted energy and F₂'s fitted energy.", "Nearly all the compounds of Fr from which the hull is built are copies of like elements' compounds, so a missing competing phase is likelier than usual.", "Francium has no stable isotope, so this crystal is radioactive.", "Its gap is called direct or indirect in the zone of the magnetic cell, which is twice as large as the crystal's primitive cell and folds its bands.", "In our tests on five chlorides and bromides, the gap in r²SCAN with a U was up to 1.5 eV too narrow. We have tested no fluoride, whose gap may be several eV too narrow.", "r²SCAN+U can choose the wrong magnetic order, or give one to a crystal that really has none."], "values": {"formation_energy_eV_per_atom": -2.964, "energy_above_hull_meV_per_atom": 9, "band_gap_eV": 3.9, "gap_is_direct": true, "least_direct_gap_eV": 3.9, "density_g_per_cm3": 6.01, "volume_Å3_per_atom": 18.51, "magnetic_order": "antiferromagnetic", "kind_of_order_is_decided_in_this_method": true, "net_moment_μB_per_formula_unit": 0.0, "formation_energy_with_spin_orbit_eV_per_atom": -2.963, "band_gap_with_spin_orbit_eV": 3.9, "dimensions_of_bonding": 3, "is_polar": false, "nearest_neighbours_Å": {"Mn–F": 2.11, "Fr–F": 3.2}, "neighbours": {"Fr1": "12 F (6 at 3.20 and 6 at 3.27 Å) [FrF₁₂ cuboctahedron]", "Fr2": "12 F (6 at 3.23, 3 at 3.26 and 3 at 3.37 Å) [FrF₁₂ anticuboctahedron]", "Mn1": "6 F at 2.12 Å [MnF₆ octahedron, angles 81 to 99°]", "Mn2": "6 F (3 at 2.11 and 3 at 2.17 Å) [MnF₆ octahedron, angles 79 to 98°]", "F1": "2 Mn at 2.11 Å (180° apart) and 4 Fr (2 at 3.20 and 2 at 3.37 Å)", "F2": "2 Mn at 2.12 and 2.17 Å (84° apart) and 4 Fr (2 at 3.23, 1 at 3.26 and 1 at 3.27 Å)"}, "shortest_distances_of_other_pairs_Å": {"Mn–Mn": 2.88, "Fr–Mn": 3.84}, "lowest_mixture_of_other_formulas": [{"formula": "Fr4Mn3F10", "space_group": "I4/mmm", "share_of_atoms": 0.85, "formation_energy_eV_per_atom": -2.952, "structure_is_by_analogy": true}, {"formula": "MnF2", "space_group": "P4_2/mnm", "share_of_atoms": 0.15, "formation_energy_eV_per_atom": -2.953, "structure_is_from": "the Materials Project"}], "energy_above_that_mixture_meV_per_atom": -12}, "structure": {"cell": {"a": 6.405, "c": 23.445}, "sites": [["Fr", "3a", 0, 0, 0], ["Fr", "6c", 0, 0, 0.213], ["Mn", "3b", 0, 0, 0.5], ["Mn", "6c", 0, 0, 0.3771], ["F", "9e", 0.5, 0, 0], ["F", "18h", 0.1431, 0.8569, 0.5599]], "relaxed_in": "r²SCAN+U (U = 1.7 eV on Mn)", "before_relaxation": {"source": "a guess, made by putting other elements into another crystal's structure, with its cell estimated from like compounds, by learned potentials and a fit to DFT's volumes", "space_group": "R-3m", "cell": {"a": 6.399, "c": 23.581}, "sites": [["Fr", "3a", 0, 0, 0], ["Fr", "6c", 0, 0, 0.213], ["Mn", "3b", 0, 0, 0.5], ["Mn", "6c", 0, 0, 0.3775], ["F", "9e", 0.5, 0, 0], ["F", "18h", 0.1458, 0.8542, 0.5594]]}}, "notes_on_the_results": {"notes": ["Through its 6 F, Mn1 shares faces with 2 Mn. Through its 6 F, Mn2 shares a face with 1 Mn, and corners with 3 Mn (Mn–F–Mn 180°). That count leaves out Fr.", "The crystal lies 9 meV per atom above another structure of this formula, one built by analogy with a form of CsMnF₃, in space group P6_3/mmc. That structure has a formation energy of −2.973 eV per atom and 17.5 Å³ per atom, and is listed with 30 atoms in its primitive cell. On its own mesh of k-points, that structure's gap is 4.4 eV in r²SCAN+U (a full calculation may find another magnetic order, and a gap that differs by about 1 eV).", "The relaxed crystal is itself among the listed phases, one built by analogy.", "Occupations of the d shells' natural orbitals, out of 1 for each spin, with U = 1.7 eV on Mn: Mn1, majority 1.00 × 4, 0.99 and minority 0.08 × 2, 0.03 × 3; Mn2, majority 1.00 × 3, 0.99 × 2 and minority 0.07 × 2, 0.03 × 3."]}, "run_times": {"relaxation_and_ground_state": ["r²SCAN+U single point, 9 runs (spin-polarised): from 21 s (15 atoms, 25 k-points, light settings) to 59 s (30 atoms, 16 k-points, light settings) on 4 vCPUs, summing to 5.4 min.", "r²SCAN+U single point, 8 runs (spin-polarised): from 13 s (30 atoms, 16 k-points, light settings) to 72 s (30 atoms, 98 k-points) on 16 vCPUs, summing to 4.5 min.", "r²SCAN+U relaxation, 2 runs (spin-polarised): 34 s (15 atoms, 36 k-points, 6 steps) and 2.8 min (30 atoms, 98 k-points, 4 steps) on 16 vCPUs (AMD EPYC).", "r²SCAN+U single point with band energies, 3 runs (30 atoms, spin-polarised): from 27 s (16 k-points, bands at 8 k-points) to 80 s (98 k-points, bands at 26 k-points) on 16 vCPUs, summing to 2.9 min.", "r²SCAN+U+SOC single point with band energies (30 atoms, 16 k-points, bands at 8 k-points): 4.5 min on 16 vCPUs (Intel Xeon).", "Together these used 4.4 vCPU-hours."]}}